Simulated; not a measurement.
{"formula": "NaLiPb2Cl6", "space_group": "R3", "property": "spin–orbit splittings at the band edges", "method": {"name": "r²SCAN with spin–orbit coupling", "program": "dft", "known_error": "In our tests on 11 semiconductors with no atom heavier than tellurium, r²SCAN's split-off energies were typically 5% under the measured ones (in Carrier and Wei, arXiv:cond-mat/0403409), while its gaps are usually too narrow, and its spin splittings have had only one test against measurement (Sakano et al., arXiv:1205.3005)."}, "notes": ["The bands, and so the gap, were made self-consistent with spin–orbit coupling, with no atom moved.", "The ground state's gap with the coupling is from another run, whose band edges were sought in another way.", "Coordinates of k are in the reciprocal axes of the conventional cell.", "The remaining notes are on the crystal's structure and ground state.", "Without spin–orbit coupling, the gap in r²SCAN+rVV10 of a halide of Tl or Pb is typically about 10% too narrow.", "With spin–orbit coupling a gap in r²SCAN+rVV10 is usually too narrow, so it needn't be nearer the real one than the gap without."], "values": {"r²SCAN_gap_without_the_coupling_eV": 4.4, "r²SCAN_gap_with_the_coupling_eV": 3.53, "valence_top_at": "near k = (0.01, 0.03, 0.01)", "conduction_bottom_at": "near k = (0.56, −0.39, 1.03)", "valence_spin_splitting_meV": 9, "valence_spin_splitting_coefficient_α_eV_Å": 0.12, "conduction_spin_splitting_meV": 190, "conduction_spin_splitting_coefficient_α_eV_Å": 0.83}, "structure": {"cell": {"a": 7.042, "c": 17.984}, "sites": [["Na", "3a", 0, 0, 0], ["Li", "3a", 0, 0, 0.4989], ["Pb", "3a", 0, 0, 0.2933], ["Pb", "3a", 0, 0, 0.795], ["Cl", "9b", 0.0612, 0.3373, 0.5685], ["Cl", "9b", 0.0694, 0.7083, 0.0722]], "relaxed_in": "r²SCAN+rVV10", "starting_structure": "a calculated one from the Alexandria database"}, "ground_state": {"method": "r²SCAN+rVV10", "program": "dft", "energy_above_hull_meV_per_atom": 44, "magnetic_order": "none"}, "notes_on_the_results": {"notes": ["Without the coupling, neither edge is a threefold level that lies clear of the other bands, so no split-off energy is given.", "Spins at the valence edge: the band's two branches lie 9.2 meV apart. The edge lies 0.038 Å⁻¹ from Γ, where time reversal makes them meet, and 2.5 meV higher than the band there. Near Γ they part by 2αk, with a linear coefficient α of 0.12 eV Å across [0 0 1] and next to nothing along it. The spins circle round the point at right angles to k, in Rashba's pattern. Their component along any one axis makes up at most 50% of their squared length, with each direction of k weighted by its splitting squared. Rashba's pattern makes up 99% of the spins' squared length, with the same weights.", "Spins at the conduction edge: the band's two branches lie 193 meV apart. The edge lies 0.152 Å⁻¹ from the zone-boundary point k = (0, 0.5, 1), where time reversal makes them meet, and 72 meV lower than the band there. Near that point they part by 2αk, with a linear coefficient α of 0.83 eV Å roughly along [3 1 0], 0.40 roughly along [1 2 1], and next to nothing at right angles to both. The spins circle round the point at right angles to k, in Rashba's pattern. Their component along any one axis makes up at most 59% of their squared length, with each direction of k weighted by its splitting squared. The points that are equivalent to it, or nearly, have other axes, and over them all the share is 49%. Rashba's pattern makes up 93% of the spins' squared length, with the same weights."]}, "run_times": {"this_property": ["r²SCAN single point, 2 runs (10 atoms): 5 s (50 k-points) and 32 s (162 k-points) on 4 vCPUs.", "r²SCAN single point with band energies, 3 runs (10 atoms, 50 k-points): from 18 s (bands at 36 k-points) to 27 s (bands at 41 k-points) on 4 vCPUs (Intel Xeon), summing to 65 s.", "r²SCAN+SOC single point with band energies (10 atoms, 50 k-points, with a search for the band edges over many further k-points): 23 s on 16 vCPUs (Intel Xeon).", "Together these used 13 vCPU-minutes."]}}